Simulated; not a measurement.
{"formula": "C11H8AuCl2N", "space_group": "Cc", "property": "Bader charges", "method": {"name": "r²SCAN+rVV10, with Bader's analysis of the density", "program": "our DFT code", "known_error": "In our tests on over 100 crystals, our DFT code's and VASP's mean charges of an element differed by 0.01 e in the median, and by about 0.3 e at most, in perchlorates, where our DFT code's match a calculation with all the electrons."}, "notes": ["Sites are numbered by element in the order of the structure's list, and are given only where an element's atoms differ by 0.05 e or more.", "A Bader charge is not an oxidation state: in a salt it's usually smaller, and in an alloy it also counts how the atoms share the space.", "Our own script averages the atoms' charges, and gives any maximum of the density on a bond between two like atoms of a non-metal or metalloid to those atoms.", "The values leave out spin–orbit coupling.", "The remaining notes are on the crystal's structure and ground state.", "In a crystal of molecules, the gap in r²SCAN+rVV10 was typically 35 to 45% narrower than by G₀W₀ in our tests."], "structure": {"cell": {"a": 14.044, "b": 10.048, "c": 7.336, "beta": 93.78}, "sites": [["N", "4a", 0.0028, 0.1747, 0.0056], ["H", "4a", 0.0571, 0.4915, 0.9242], ["H", "4a", 0.1219, 0.2595, 0.9064], ["H", "4a", 0.1659, 0.4264, 0.2532], ["H", "4a", 0.2373, 0.3532, 0.6981], ["H", "4a", 0.2541, 0.2207, 0.1923], ["H", "4a", 0.3031, 0.1739, 0.6266], ["H", "4a", 0.3932, 0.0222, 0.0353], ["H", "4a", 0.4164, 0.2334, 0.0791], ["Au", "4a", 0.0486, 0.0178, 0.4856], ["C", "4a", 0.0154, 0.4075, 0.9652], ["C", "4a", 0.0524, 0.2803, 0.9551], ["C", "4a", 0.2364, 0.4333, 0.2026], ["C", "4a", 0.2766, 0.4435, 0.673], ["C", "4a", 0.286, 0.317, 0.1683], ["C", "4a", 0.368, 0.4358, 0.6091], ["C", "4a", 0.3744, 0.1856, 0.581], ["C", "4a", 0.3774, 0.3236, 0.1048], ["C", "4a", 0.4142, 0.3117, 0.5682], ["C", "4a", 0.4183, 0.4466, 0.0769], ["C", "4a", 0.4252, 0.0756, 0.5289], ["Cl", "4a", 0.0864, 0.2387, 0.4648], ["Cl", "4a", 0.1989, 0.039, 0.8701]], "relaxed_in": "r²SCAN+rVV10", "starting_structure": "a measured one from the Crystallography Open Database"}, "values": {"mean_charges_e": {"N": -1.25, "H": 0.09, "Au": 0.77, "C": 0.07, "Cl": -0.51}, "charges_of_unlike_sites_e": {"H1": 0.09, "H2": 0.14, "H3": 0.05, "H4": 0.07, "H5": 0.1, "H6": 0.12, "H7": 0.09, "H8": 0.07, "C1": 0.0, "C2": 0.51, "C3": -0.02, "C4": -0.02, "C5": -0.04, "C6": 0.01, "C7": 0.02, "C8": -0.01, "C9": 0.47, "C10": -0.14, "C11": -0.01, "Cl1": -0.46, "Cl2": -0.56}, "mean_basin_volumes_Å3": {"N": 11.4, "H": 6.1, "Au": 19.6, "C": 10.6, "Cl": 30.4}}, "ground_state": {"method": "r²SCAN+rVV10", "program": "our DFT code", "energy_above_hull_meV_per_atom": 229, "magnetic_order": "none"}, "notes_on_the_results": {"notes": ["The remaining notes are on the crystal's structure and ground state.", "Its volume ends 6% smaller and its cell's c ends 6% shorter than in the measured structure from which it began. The calculation leaves out thermal and zero-point expansion."]}, "run_times": {"this_property": ["Our DFT code, r²SCAN+rVV10 single point with Bader charges (46 atoms, 80 k-points): 40 s on 16 vCPUs (Intel Xeon)."]}}